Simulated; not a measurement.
{"formula": "BaLaON", "space_group": "Pmc2_1", "property": "effective masses", "method": {"name": "r²SCAN without spin–orbit coupling or phonons, as the bare bands' conductivity masses, averaged over each edge's carriers at 300 K", "program": "The DFT code and BoltzTraP2 26.3.1", "known_error": "In our tests against HSE06 with spin–orbit coupling, r²SCAN's mean masses were 8% off for the electrons of 12 semiconductors and 13% off for the holes of nine, which were mostly too light."}, "notes": ["A carrier's mass is the harmonic mean over directions.", "The distance to the next band is the least at one k-point, among the states within 0.1 eV of the edge.", "Coordinates of k are in the reciprocal axes of the conventional cell.", "The remaining notes are on the crystal's structure and ground state.", "The gap in r²SCAN is typically 20 to 30% too narrow, by our tests."], "values": {"electron_mass_mₑ": 0.44, "electron_masses_by_direction_mₑ": {"along a": 0.39, "along c": 0.46, "along b": 0.46}, "electron_density_of_states_mass_mₑ": 0.43, "effective_density_of_conduction_states_at_300_K_per_cm3": 7.1e+18, "conduction_bottom_at": "Γ", "distance_to_the_next_conduction_band_eV": 0.92, "hole_mass_mₑ": 1.5, "hole_masses_by_direction_mₑ": {"along a": 0.66, "along c": 2.5, "along b": 7.6}, "hole_density_of_states_mass_mₑ": 2.1, "effective_density_of_valence_states_at_300_K_per_cm3": 7.6e+19, "valence_top_at": "zone-boundary point k = (0.5, 0, 0)", "distance_to_the_next_valence_band_eV": 0.09}, "structure": {"cell": {"a": 4.06, "b": 7.46, "c": 6.397}, "sites": [["Ba", "2a", 0, 0.161, 0], ["La", "2b", 0.5, 0.3432, 0.4904], ["O", "2b", 0.5, 0.3554, 0.1186], ["N", "2a", 0, 0.1962, 0.5776]], "relaxed_in": "r²SCAN", "starting_structure": "a calculated one from the Open Quantum Materials Database"}, "ground_state": {"method": "r²SCAN", "program": "dft", "energy_above_hull_meV_per_atom": 101, "magnetic_order": "none"}, "run_times": {"this_property": ["r²SCAN single point with band energies, 2 runs (8 atoms, 54 k-points): 16 s (bands at 35 k-points) and 23 s (bands at 60 k-points) on 4 vCPUs (Intel Xeon).", "r²SCAN single point with band energies, 4 runs (8 atoms, 54 k-points): from 8 s (bands at 184 k-points) to 11 s (bands at 320 k-points) on 16 vCPUs (AMD EPYC), summing to 39 s.", "BoltzTraP2, band interpolation and Boltzmann transport (8 atoms, 3 bands, 493 irreducible k-points): 15 s on 4 vCPUs (Intel Xeon).", "Together these used 14 vCPU-minutes."]}}